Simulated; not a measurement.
{"formula": "Mg3In4Ga2", "space_group": "C2/c", "property": "plasma frequency and Fermi velocity", "method": {"name": "r²SCAN", "program": "The DFT code and BoltzTraP2 26.3.1", "known_error": "In our tests on 28 metals, its plasma frequencies missed the measured ones by 13% in the median and were mostly too high, most of all in the magnets Fe and FeSn, at 1.7 and 2.6 times the measured."}, "notes": ["The sums over the Fermi surface are at 300 K, without spin–orbit coupling. The plasma frequency is Drude's, unscreened. All electrons are taken to have one mean free path λ, which isn't calculated. Correlations that make electrons heavier are left out."], "caution": "Some of these results are doubtful; see the notes after them.", "structure": {"cell": {"a": 15.147, "b": 5.472, "c": 10.502, "beta": 111.43}, "sites": [["Mg", "4e", 0, 0.0792, 0.25], ["Mg", "8f", 0.1224, 0.4117, 0.8591], ["In", "8f", 0.0528, 0.2598, 0.5539], ["In", "8f", 0.1819, 0.2482, 0.1629], ["Ga", "8f", 0.1915, 0.0827, 0.4339]], "relaxed_in": "r²SCAN", "starting_structure": "a calculated one from the Alexandria database"}, "values": {"plasma_frequency_eV": 5.43, "rms_fermi_velocity_1e5_m_per_s": 8.14, "resistivity_times_mean_free_path_1e-16_ohm_m2": 14.6, "lowest_plasma_frequency_eV": 4.74, "highest_plasma_frequency_eV": 6.08, "resistivity_times_mean_free_path_along_best_axis_1e-16_ohm_m2": 12.2, "resistivity_times_mean_free_path_along_worst_axis_1e-16_ohm_m2": 18.0}, "ground_state": {"method": "r²SCAN", "program": "dft", "energy_above_hull_meV_per_atom": 75, "magnetic_order": "none"}, "notes_on_the_results": {"notes": ["The plasma frequency is 6.08 eV at 3° from [10−1], 5.38 along b and 4.74 at 24° from [101], with a root mean square of 5.43. On their own k-mesh, these sums have 0.38 states per eV and atom at the Fermi level.", "The resistivity times λ is 12.2 × 10⁻¹⁶ Ω m² at 2° from [10−1], 14.9 along b and 18.0 at 24° from [101], with a harmonic mean of 14.6.", "A check of the slopes at some points suggests that the interpolation makes the plasma frequency about 4% too low."]}, "run_times": {"this_property": ["r²SCAN single point with band energies, 17 runs (18 atoms, 120 k-points): from 19 s (bands at 64 k-points) to 3.9 min (bands at 1,477 k-points) on 16 vCPUs, summing to 35 min.", "BoltzTraP2, band interpolation and Boltzmann transport, 5 runs (18 atoms): from 7 s (10 bands, 64 irreducible k-points) to 67 s (11 bands, 3,033 irreducible k-points) on 4 vCPUs (AMD EPYC), summing to 1.8 min.", "BoltzTraP2, band interpolation and Boltzmann transport (18 atoms, 11 bands, 8,861 irreducible k-points): 3.4 min on 32 vCPUs (AMD EPYC).", "Together these used 11 vCPU-hours."]}}